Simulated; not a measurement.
{"formula": "LiTl2MoCl6", "space_group": "R-3m", "property": "orbital make-up of the electronic states", "method": {"name": "r²SCAN+U+rVV10 (U = 2.7 eV on Mo), with Löwdin's projections of the states", "program": "our DFT code", "known_error": "In our tests on eleven compounds of Cr to Ni, VASP's U, which acts on other orbitals than our DFT code's, gave the d states 1 to 9 points more of the valence edge, in one made the lowest empty state another band's, and moved the d states' centre up by up to 0.4 eV and the anion's p down by up to 0.6 in the five where those were compared, while another choice of orbitals often changes a share by 10 to 60% of itself."}, "notes": ["Our DFT code projects the states on free atoms' orbitals, made orthogonal by Löwdin's method, and our own script averages over energy, so counts and shares are approximate.", "A shell's centre is the mean energy of the middle 80% of its filled states, over all its element's atoms, and its marks are the means around their 10% and 90% points. Its count includes its share of the bonds, so a formally empty shell has one too.", "Energies are from the valence-band top, and states are counted down to −17 eV. A shell may have gaps between its marks, so its centre is a mean and needn't be a level. Weight in a distant band can pull a mark far out, and the centre too.", "The U lowers the filled states of the shell that it acts on and raises the empty ones, so these figures depend on its size.", "The shares of the highest filled and the lowest empty state are means over any states that are degenerate with them. Those within 0.3 eV can differ, since a flatter band nearby can outweigh that state.", "The rest of the states lies in shells that aren't named, such as most elements' outer s, or in no orbital, as between the atoms. Most metals' empty p shells aren't projected on, so their neighbours' counts and shares take in part of that weight.", "These states are calculated without spin–orbit coupling, which would split Tl 6p.", "The remaining notes are on the crystal's structure and ground state.", "r²SCAN+U+rVV10 can choose the wrong magnetic order, or give one to a crystal that really has none."], "caution": "The crystal's structure or ground state is in some doubt; see the notes after the results.", "values": {"filled_shells": {"Tl 6s": {"electrons_per_atom": 2.0, "centre_eV": -3.38, "lower_mark_eV": -4.8, "upper_mark_eV": -1.2}, "Tl 6p": {"electrons_per_atom": 0.7, "centre_eV": null, "lower_mark_eV": null, "upper_mark_eV": -1.2}, "Mo 4d": {"electrons_per_atom": 4.6, "centre_eV": -2.68, "lower_mark_eV": null, "upper_mark_eV": -0.2}, "Cl 3p": {"electrons_per_atom": 5.5, "centre_eV": -2.32, "lower_mark_eV": -4.1, "upper_mark_eV": -1.0}}, "shares_within_0.3_eV_of_the_valence_band_top_percent": {"Cl 3p": 50, "Mo 4d": 43, "Tl 6s": 2, "Tl 6p": 2, "the rest": 1}, "shares_within_0.3_eV_of_the_conduction_band_bottom_percent": {"Mo 4d": 57, "Cl 3p": 22, "Tl 6p": 9, "the rest": 12}, "shares_of_the_highest_filled_state_percent": {"Cl 3p": 52, "Mo 4d": 44, "Tl 6s": 1, "Tl 6p": 1, "the rest": 1}, "shares_of_the_lowest_empty_state_percent": {"Mo 4d": 61, "Cl 3p": 18, "Tl 6p": 5, "the rest": 17}}, "structure": {"cell": {"a": 6.956, "c": 35.1}, "sites": [["Li", "6c", 0, 0, 0.0862], ["Tl", "6c", 0, 0, 0.2055], ["Tl", "6c", 0, 0, 0.3726], ["Mo", "3a", 0, 0, 0], ["Mo", "3b", 0, 0, 0.5], ["Cl", "18h", 0.165, 0.835, 0.9587], ["Cl", "18h", 0.1656, 0.8344, 0.5404]], "relaxed_in": "r²SCAN+U+rVV10 (U = 2.7 eV on Mo)", "starting_structure": "a calculated one from the Alexandria database"}, "ground_state": {"method": "r²SCAN+U+rVV10", "program": "our DFT code", "energy_above_hull_meV_per_atom": 0, "magnetic_order": "antiferromagnetic"}, "notes_on_the_results": {"notes": ["Part of Tl 6p lies far down, among the s bands, which pull its lower mark down to −14.7 eV, and can pull its centre too, which comes out at −4.98 eV, so neither is given as a value.", "Part of Mo 4d lies far down, among the s bands, which pull its lower mark down to −6.7 eV, so that isn't given as a value.", "The remaining notes are on the crystal's structure and ground state.", "The ground state's band edges weren't searched for again with spin–orbit coupling, so its gap with that may be too wide.", "The gap in r²SCAN+U+rVV10 may be too narrow, but a U on Mo or W can also open a gap in a crystal that is really a metal."]}, "run_times": {"this_property": ["Our DFT code, r²SCAN+U+rVV10 single point with density of states (40 atoms, 36 k-points, 200-point k-mesh for the density of states, spin-polarised): 4.7 min on 16 vCPUs (Intel Xeon)."]}}